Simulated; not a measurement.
{"formula": "EuAuSb", "space_group": "P6_3/mmc", "property": "sound speeds, the Debye temperature, and rough estimates of the thermal conductivity", "method": {"name": "Christoffel's equation for sound, starting from the crystal as relaxed in r²SCAN+D4", "program": "dft", "run_in": "r²SCAN+D4", "by_quantity": ["Debye temperature, longitudinal speed of sound, transverse speed of sound: r²SCAN+D4, from the elastic constants"], "in_general": "The elastic constants, from strained cells in the ground state's own method, give the speeds and the Debye temperature. Cahill's model gives the conductivity of a glass, and Slack's formula a rough one for the crystal, with no scattering calculated and the anharmonicity guessed from Poisson's ratio. In our test on 51 measured crystals, with r²SCAN's elastic constants, Slack's was typically off by a factor of 2.6, either way. The ground state's own program gives the stresses. Our own scripts fit the elastic constants to them, and apply the published formulas."}, "structure": {"cell": {"a": 4.687, "c": 8.355}, "sites": [["Eu", "2a", 0, 0, 0], ["Au", "2c", "1/3", "2/3", 0.25], ["Sb", "2d", "1/3", "2/3", 0.75]], "relaxed_in": "r²SCAN+D4", "starting_structure": "a measured one from the Crystallography Open Database"}, "values": {"longitudinal_sound_speed_of_a_polycrystal_in_km/s": 3.18, "shear_sound_speed_of_a_polycrystal_in_km/s": 1.77, "Debye_mean_of_the_sound_speeds_in_km/s": 1.95, "highest_sound_speed_in_any_direction_in_km/s": 3.71, "lowest_sound_speed_in_any_direction_in_km/s": 1.68, "acoustic_impedance_of_a_polycrystal_in_MRayl": 31.3, "Debye_temperature_from_the_elastic_constants_in_K": 195, "least_lattice_thermal_conductivity_at_300_K_by_Cahill's_model_in_W/(m_K)": 0.41, "lattice_thermal_conductivity_at_300_K_by_Slack's_formula_in_W/(m_K)": null}, "notes_on_the_results": {"notes": ["Sound, from the elastic constants by the DFT code's r²SCAN+D4: in a polycrystal 3.18 km/s lengthwise and 1.77 in shear, from a bulk modulus of 58.8 GPa, a shear modulus of 30.7 GPa and a density of 9.84 g/cm³. Its acoustic impedance is 31.3 MRayl.", "The three waves' speeds in km/s are 3.71, 1.85 and 1.68 along a; 2.52, 1.68 and 1.68 along c. Over all directions they range from 1.68 to 3.71.", "Debye temperature: 195 K, from a mean speed of 1.95 km/s, which is over the single crystal's directions and weights the slowest waves most.", "Cahill's model gives 0.41 W/(m K) at 300 K for the conductivity that its lattice would have as a glass, which is roughly the least that it could have.", "In r²SCAN+D4 it is a metal, whose electrons carry and scatter heat, so Slack's estimate is left out.", "A scan of these strained cells with the program dftd4 found no sharp step in D4."]}, "run_times": {"this_calculation": ["r²SCAN+D4 relaxation in a fixed cell for the elastic constants, 5 runs (6 atoms, 1,800 k-points, spin-polarised): from 24 s (1 step) to 5.5 min (7 steps) on 16 vCPUs, summing to 11 min.", "dftd4, D4 dispersion coefficients under strain (6 atoms): 1 s on 4 vCPUs (AMD EPYC).", "Together these used 3.0 vCPU-hours."]}}